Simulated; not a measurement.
{"formula": "AgHg2AlSe4", "space_group": "I-42m", "property": "core-level binding energy in X-ray photoemission", "of": {"line": "Hg 4f7/2"}, "method": {"name": "HSE06 without the valence electrons' spin–orbit coupling, with a core electron taken out of one atom in a supercell of 64 atoms, and the valence electrons relaxed (ΔSCF)", "program": "dft", "known_error": "In our tests without moments, this calculation in HSE06 put 15 measured lines of elements past Ti too low by 0.4 to 2.8 eV, so only differences between one element's crystals should be set against measurements."}, "notes": ["The hole leaves the supercell charged. The DFT code adds 0.19 eV for its periodic images, with the electrons' permittivity of 8.9 to 9.0 that it gives in r²SCAN.", "Counted from the valence band's top, an energy tells as much of that top as of the atom's charge, and a spectrum that is counted from the Fermi level would lie higher.", "The energies are the calculation's own, with no measured line to set their scale. In the supercell, the DFT code's search for a lower state of the electrons was off. Satellites, vibrations and surfaces are left out.", "The remaining notes are on the crystal's structure and ground state.", "r²SCAN+rVV10 puts Cu's and Ag's filled d levels too high, so such a compound's gap is typically 0.6 to 1.1 eV too narrow, and can close."], "structure": {"cell": {"a": 6.065, "c": 11.549}, "sites": [["Ag", "2a", 0, 0, 0], ["Hg", "4d", 0, 0.5, 0.25], ["Al", "2b", 0, 0, 0.5], ["Se", "8i", 0.233, 0.233, 0.3857]], "relaxed_in": "r²SCAN+rVV10", "starting_structure": "a calculated one from the Alexandria database"}, "values": {"binding_energy_from_the_valence_band_top_eV": 98.12, "counted_from": "the valence band's top"}, "ground_state": {"method": "r²SCAN+rVV10", "program": "dft", "energy_above_hull_meV_per_atom": 17, "magnetic_order": "none"}, "notes_on_the_results": {"notes": ["The same calculation in plain r²SCAN gives 99.47 eV. Part of that difference is the core's own, and alike in all of the element's crystals."]}, "run_times": {"this_property": ["HSE06 single point (8 atoms, 72 k-points): 28 s on 16 vCPUs (AMD EPYC).", "r²SCAN DFPT permittivity and Born charges with their ground state (8 atoms, 147 k-points, further k-points of its own for the field's response): 24 s on 16 vCPUs (AMD EPYC).", "pydefect, image-charge correction: 1 s on 4 vCPUs (AMD EPYC).", "HSE06 ΔSCF core-level binding energy from a ground state and a spin-polarised core-hole run (64 atoms, 9 k-points): 58 min on 32 vCPUs (Intel Xeon).", "r²SCAN+rVV10 single point (8 atoms, 72 k-points): 8 s on 4 vCPUs (AMD EPYC).", "r²SCAN single point (8 atoms, 72 k-points): 11 s on 4 vCPUs (AMD EPYC).", "r²SCAN ΔSCF core-level binding energy from a ground state and a spin-polarised core-hole run (64 atoms, 9 k-points): 2.7 min on 16 vCPUs (AMD EPYC).", "Together these used 32 vCPU-hours."]}}